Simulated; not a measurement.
{"formula": "Mn4SnS8", "space_group": "R-3m", "property": "magnetic moments under pressure", "method": {"name": "r²SCAN, from cells of slightly less and more volume with the shape and atoms relaxed, at 0 K", "program": "dft", "known_error": "In our tests of r²SCAN on three strongly magnetic metals, the net moment's fall with pressure was within 12% of the measured one in two of them, but three times too small in YFe₂, and in 29 crystals whose d ln m/d ln V was 1 or more, another meta-GGA found no magnetic order in half, and typically differed by a factor of two in the rest."}, "notes": ["The values leave out spin–orbit coupling.", "The remaining notes are on the crystal's structure and ground state.", "Without a U, r²SCAN can turn an insulating sulfide or selenide with moments into a metal, as r²SCAN did GaV₄S₈ in our tests, though most such metals had no gap in HSE06 either.", "r²SCAN can give a metal moments that are too large, or that the real one lacks, and can choose the wrong order."], "structure": {"cell": {"a": 6.968, "c": 19.128}, "sites": [["Mn", "3a", 0, 0, 0], ["Mn", "9e", 0.5, 0, 0], ["Sn", "3b", 0, 0, 0.5], ["S", "6c", 0, 0, 0.2668], ["S", "18h", 0.1637, 0.8363, 0.596]], "relaxed_in": "r²SCAN", "starting_structure": "a calculated one from the Alexandria database"}, "values": {"log_moment_slope_with_log_volume": 0.36, "hydrostatic_bulk_modulus_GPa": 39.0}, "ground_state": {"method": "r²SCAN", "program": "dft", "energy_above_hull_meV_per_atom": 66, "magnetic_order": "ferromagnetic"}, "notes_on_the_results": {"notes": ["With 2% less and more volume (steps of 0.02 in ln V), and the shape and atoms relaxed, in the same magnetic order, the pressure changes by +0.80 and −0.76 GPa, which is a bulk modulus of 39.0 GPa. Each 1% of volume changes a by 0.20% and c by 0.60%.", "The integral of the spin density's size, which is 1.25 μB per atom, changes by −0.70% when squeezed and by +0.73% when stretched, so d ln m/d ln V is 0.36. The net moment changes by +0.015 and −0.001 μB per formula unit."]}, "run_times": {"this_property": ["r²SCAN relaxation in a fixed cell, 7 runs (13 atoms, 7×7×7 k-mesh, spin-polarised): from 15 s (1 step) to 28 s (4 steps) on 16 vCPUs (AMD EPYC), summing to 2.5 min."]}}